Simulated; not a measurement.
{"formula": "VO(PO4)", "space_group": "C2/m", "property": "orbital make-up of the electronic states", "method": {"name": "r²SCAN+rVV10, with Löwdin's projections of the states", "program": "our DFT code", "known_error": "In our tests on 61 crystals, our DFT code and VASP agreed within 0.05 eV on a centre and 1 point on a share nine times in ten, but another choice of orbitals often changes a share by 10 to 60% of itself, and typically moves a centre by 0.1 eV, or by 0.3 for an early metal's d and 0.7 for a metal's p."}, "notes": ["Our DFT code projects the states on free atoms' orbitals, made orthogonal by Löwdin's method, and our own script averages over energy, so counts and shares are approximate.", "A shell's centre is the mean energy of the middle 80% of its filled states, over all its element's atoms, and its marks are the means around their 10% and 90% points. Its count includes its share of the bonds, so a formally empty shell has one too.", "What a shell has below the lowest energy that is counted, as in the 2s bands of N, O and F, is left out, so its count can be short.", "Energies are from the valence-band top, and states are counted down to −12 eV. A shell may have gaps between its marks, so its centre is a mean and needn't be a level. Weight in a distant band can pull a mark far out, and the centre too.", "The shares of the highest filled and the lowest empty state are means over any states that are degenerate with them. Those within 0.3 eV can differ, since a flatter band nearby can outweigh that state.", "The rest of the states lies in shells that aren't named, such as most elements' outer s, or in no orbital, as between the atoms. Most metals' empty p shells aren't projected on, so their neighbours' counts and shares take in part of that weight.", "The remaining notes are on the crystal's structure and ground state.", "In our tests on thirteen oxides of pentavalent V, the gap in r²SCAN was from 13% narrower than the measured one to 30% wider, and more often wider."], "caution": "The crystal's structure or ground state is in some doubt; see the notes after the results.", "structure": {"cell": {"a": 8.678, "b": 6.184, "c": 6.199, "beta": 105.39}, "sites": [["V", "4i", 0.1841, 0, 0.2204], ["P", "4i", 0.2463, 0, 0.752], ["O", "4i", 0.1221, 0, 0.8909], ["O", "4i", 0.1525, 0, 0.5043], ["O", "4i", 0.3693, 0, 0.2746], ["O", "8j", 0.1457, 0.3004, 0.1953]], "relaxed_in": "r²SCAN+rVV10", "starting_structure": "a calculated one from the Materials Project"}, "values": {"filled_shells": {"V 3d": {"electrons_per_atom": 2.9, "centre_eV": -3.91, "lower_mark_eV": -6.5, "upper_mark_eV": -2.1}, "P 3p": {"electrons_per_atom": 1.0, "centre_eV": -5.54, "lower_mark_eV": -6.7, "upper_mark_eV": -2.6}, "O 2p": {"electrons_per_atom": 4.8, "centre_eV": -3.15, "lower_mark_eV": -6.5, "upper_mark_eV": -0.9}}, "shares_within_0.3_eV_of_the_valence_band_top_percent": {"O 2p": 99, "the rest": 1}, "shares_within_0.3_eV_of_the_conduction_band_bottom_percent": {"V 3d": 77, "O 2p": 19, "P 3p": 2, "the rest": 2}, "shares_of_the_highest_filled_state_percent": {"O 2p": 99}, "shares_of_the_lowest_empty_state_percent": {"V 3d": 78, "O 2p": 16, "P 3p": 3, "the rest": 2}}, "ground_state": {"method": "r²SCAN+rVV10", "program": "our DFT code", "energy_above_hull_meV_per_atom": 23, "magnetic_order": "none"}, "notes_on_the_results": {"notes": ["The remaining notes are on the crystal's structure and ground state.", "The crystal lies 23 meV per atom above another structure of this formula, one from the Materials Project in space group P4/n."]}, "run_times": {"this_property": ["Our DFT code, r²SCAN+rVV10 single point with density of states (14 atoms, 5×5×5 k-mesh, 1,210-point k-mesh for the density of states): 25 s on 16 vCPUs (AMD EPYC)."]}}